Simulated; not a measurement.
{"formula": "KMgPdCl6", "space_group": "C2", "property": "refractive index and optical absorption", "method": {"name": "r²SCAN+rVV10 by independent particles, moved to HSE06's gap, without excitons, local fields, phonons or spin–orbit coupling", "program": "dft", "known_error": "We have no test on magnets, and in our tests on 54 other crystals with direct gaps over 1.2 eV, it missed the refractive index measured below the gap by 3% on average."}, "notes": ["The onsets share the error of HSE06's gap. In our one test on a magnet of a 4d or 5d metal HSE06's gap was about 2 eV wider than the measured one, and in 44 magnetic insulators of 3d metals it missed by 0.7 eV on average.", "The remaining notes are on the crystal's structure and ground state.", "Without a U, the gap in r²SCAN+rVV10 of a compound with moments on an open d shell can be several times too narrow.", "r²SCAN+rVV10 can choose the wrong magnetic order, or give one to a crystal that really has none."], "caution": "Some of these results are doubtful; see the notes after them.", "values": {"refractive_index_at_long_wavelengths": 1.9, "electronic_permittivity": 3.61, "refractive_index_at_589_nm": 2.03, "refractive_index_at_589_nm_by_polarisation": {"at 35° from a": 1.96, "along b": 2.0, "at 33° from c": 2.13}, "birefringence_at_long_wavelengths": 0.107, "birefringence_at_589_nm": 0.178, "abbe_number": null, "onset_of_direct_absorption_at_1_per_μm_eV": 1.9, "onset_above_band_gap_eV": 0.05, "onset_of_direct_absorption_at_10_per_μm_eV": 3.06, "direct_absorption_at_589_nm_per_μm": 0.25, "efficiency_of_an_ideal_solar_cell_0.5_μm_thick_by_direct_absorption_percent": 11.0}, "structure": {"cell": {"a": 6.469, "b": 10.696, "c": 6.862, "beta": 92.12}, "sites": [["K", "2a", 0, 0, 0], ["Mg", "2b", 0, 0.6702, 0.5], ["Pd", "2b", 0, 0.3288, 0.5], ["Cl", "4c", 0.1356, 0.4883, 0.6987], ["Cl", "4c", 0.1752, 0.1784, 0.6931], ["Cl", "4c", 0.1866, 0.8115, 0.7205]], "relaxed_in": "r²SCAN+rVV10", "starting_structure": "a calculated one from the Alexandria database"}, "ground_state": {"method": "r²SCAN+rVV10", "program": "dft", "energy_above_hull_meV_per_atom": 60, "magnetic_order": "antiferromagnetic", "kind_of_order_is_decided_in_this_method": false}, "notes_on_the_results": {"notes": ["Every transition is moved up by 1.09 eV, which makes the least direct gap 1.90 eV, as in HSE06. The band gap in HSE06 is 1.84 eV, and without phonons nothing is absorbed between the two.", "The transition across r²SCAN+rVV10's least direct gap is weak: its Kane energy 2|p|²/m is 0.02 eV, as a mean over polarisations. No transition at that point up to 3.0 eV higher has a mean Kane energy of 1 eV.", "Some polarisation reaches 1 per μm at 1.90 eV, but from 2.23 to 2.97 eV none does, and only at 3.01 eV do they all. The first polarisation lies along a and the last at 37° from c, 50° apart. In between, the strongest absorption falls back to 0.00 per μm, at 2.55 eV.", "Up to 9 eV, the mean ε₂, smoothed by 0.1 eV, has peaks of 3.0 at 3.9 eV, 2.9 at 4.3 eV and 3.8 at 5.4 eV.", "Light of 589 nm lies above the direct gap, so the index there is the real part of a complex one, which we haven't tested and which can change fast with the wavelength. The mean index doesn't rise from 656 nm to 486, where it is 2.16 and 2.09, so it has no Abbe number.", "Sunlight (AM1.5G) offers 18.5 mA/cm² above the band gap of 1.84 eV, of which a film 500 nm thick on a mirror, with no reflection at its front, absorbs 7.8 by direct transitions. With only the radiative loss of a perfect absorber with that gap, a film's efficiency would be 11.0%. That is as uncertain as the absorption near the edge.", "The shift exceeds the gap that it corrects, so the strength of the absorption near the edge is uncertain. Where that absorption is strong, the index is uncertain too, even at long wavelengths. In a magnet one shift for all transitions is crude, and those within an ion's own shell, which colour many such crystals, are missing.", "A weaker band lies below the main absorption, and the onset at 1 per μm may be either's.", "The remaining notes are on the crystal's structure and ground state.", "The magnetic order is undecided, since the lowest states are too close to rank with confidence.", "The gap depends on the order: in r²SCAN+rVV10 and on the same k-points, another state, with a net moment of 1.0 μB per formula unit, has a gap that is 0.06 eV narrower."]}, "run_times": {"this_property": ["HSE06 single point with band energies (18 atoms, 24 k-points, bands at 5 k-points, spin-polarised): 97 s on 16 vCPUs (Intel Xeon).", "r²SCAN+rVV10 single point with independent-particle optics (18 atoms, 96 k-points, 48-point k-mesh for the optics, 175 bands, k·p interpolation between the k-points, spin-polarised): 93 s on 16 vCPUs (Intel Xeon).", "r²SCAN+rVV10 single point with independent-particle optics (18 atoms, 96 k-points, 1 k-point for the optics, 38 empty bands, spin-polarised): 29 s on 16 vCPUs (AMD EPYC).", "Together these used 58 vCPU-minutes."]}}